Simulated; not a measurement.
{"formula": "Co7Rh", "space_group": "P-6m2", "property": "magnetocrystalline anisotropy and orbital moments", "method": {"name": "r²SCAN with spin–orbit coupling, in the projected form, by second variation, summed by tetrahedra, without the spins' canting", "program": "dft", "known_error": "On 20 ferromagnetic metals in our tests, given their measured structures and orders, it had the measured easy direction for 16 and the anisotropy constant within a factor of two for 10, but another order can reverse its sign. r²SCAN has no unique form for spins that can tilt. On 60 random magnets with small cells, in the DFT code but with smearing, older PAW data and coarser k-meshes, the spin–orbit part in its multicollinear form, which we trust less, differed from the projected form's by a median of 21%, and had the other sign for 6."}, "notes": ["The anisotropy field is 2K/M, the magnetic hardness is √(K/μ₀M²), and the bound on the energy product is for a coercivity as large as that field.", "The anisotropy is for 0 K, and includes the dipolar energy. We haven't tested the orbital moments against measurements.", "An element's sites are numbered as they come in the structure.", "The remaining notes are on the crystal's structure and ground state.", "r²SCAN puts the magnetic metals Cr, Fe and Co too low in energy beside many of their compounds, so one that has been made can seem unstable, most of all where that element is among its competing phases.", "r²SCAN can give a metal moments that are too large, or that the real one lacks, and can choose the wrong order."], "caution": "The crystal's structure or ground state is in some doubt; see the notes after the results.", "values": {"anisotropy_constant_MJ_per_m3": 0.47, "anisotropy_energy_meV_per_magnetic_atom": 0.037, "easy_axis": "c", "direction_is_clear_of_the_k_point_error": true, "anisotropy_field_T": 0.67, "magnetic_hardness_parameter": 0.43, "bound_on_the_energy_product_kJ_per_m3": 586, "spin_magnetisation_T": 1.77, "orbital_moments_μB": {"spins along c": {"Co1": 0.093, "Co2": 0.096, "Co3": 0.093, "Rh": 0.052}, "spins along a": {"Co1": 0.093, "Co2": 0.089, "Co3": 0.09, "Rh": 0.05}}}, "structure": {"cell": {"a": 5.038, "c": 4.063}, "sites": [["Co", "1a", 0, 0, 0], ["Co", "3j", 0.5046, 0.4954, 0], ["Co", "3k", 0.8331, 0.1669, 0.5], ["Rh", "1d", "1/3", "2/3", 0.5]], "relaxed_in": "r²SCAN", "starting_structure": "a calculated one from the Alexandria database"}, "ground_state": {"method": "r²SCAN", "program": "dft", "energy_above_hull_meV_per_atom": 39, "magnetic_order": "ferromagnetic"}, "notes_on_the_results": {"notes": ["Spin–orbit coupling is added to the collinear state by second variation. In r²SCAN the spin moments within atomic spheres are Co1 1.96, Co2 1.98, Co3 1.96, Rh 0.80 μB. The magnetic atoms are taken to be those of Co1, Co2 and Co3.", "The easy axis is c. Spins at right angles to it, along a, cost 0.0375 meV per magnetic atom more, so K = 0.47 MJ/m³, to within about 0.06 from the k-points and how they are summed.", "In meV per magnetic atom, the energy along a less that along c is made of +0.0272 from spin–orbit coupling in second variation with smearing, +0.0088 from removing the smearing and +0.0014 from the dipolar fields between the atoms (without a sample's shape). Half the change in each element's spin–orbit energy is Co +0.0332, Rh −0.0084. That splits what two elements cause together equally between them, and would add up to the first part if second order were exact.", "Orbital moments are means over a site's atoms, projected on orthogonalised (Löwdin) atomic orbitals, in second variation, and positive where parallel to the atom's spin.", "The dipolar part is summed over the spin density of the run without spin–orbit coupling. It leaves out each atom's field on itself, taking an atom to be all the points that lie nearest to it. With touching spheres as the atoms, it would be +0.0016 meV per magnetic atom, in place of +0.0014.", "In its projected form, r²SCAN sees the spin density only along the direction that is being tested, so a tilt of the spins away from that direction has no exchange field. Symmetry lets the spins cant when they lie along some of these directions. The projected form leaves out the energy of that canting, which can exceed the whole anisotropy, and reverse its sign.", "The finest k-mesh has 15,552 points. The directions' energies are summed on it by tetrahedra, which have no smearing but converge more slowly with the k-mesh. The density, the spin and orbital moments and the elements' shares have a Gaussian smearing of 0.1 eV. The PAW data and the cutoff, of 561 eV, are the defaults of the DFT code.", "The remaining notes are on the crystal's structure and ground state.", "The ground state leaves out spin–orbit coupling, which is strong on Rh, and can change or remove the moments, and with them the order and any gap."]}, "run_times": {"this_property": ["r²SCAN single point (8 atoms, 576 k-points, spin-polarised): 19 s on 4 vCPUs (Intel Xeon).", "NumPy and SciPy, dipolar sum over the spin density: 2 s on 4 vCPUs (Intel Xeon).", "r²SCAN single point with force-theorem magnetic anisotropy, continued from the converged state, 2 runs (8 atoms, 576 k-points, spin-polarised): 3.3 min (4,608-point k-mesh for the non-self-consistent bands) and 8.2 min (15,552-point k-mesh for the non-self-consistent bands) on 4 vCPUs (Intel Xeon).", "Together these used 47 vCPU-minutes."]}}